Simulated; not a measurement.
{"material": "amorphous Hf₇₅Sc₂₀Si₅ oxynitride with 50% N", "nominal_atomic_percent": {"Hf": 29.76, "N": 30.16, "O": 30.16, "Sc": 7.94, "Si": 1.98}, "how_its_cells_were_made": "The learned potential PET-MAD-S 1.6 cooled 6 melts of about 99 atoms (starting temperature 4300 to 4500 K) at 95 to 300 K/ps, with its pressure corrected to DFT's, to 45% of their starting temperature, and then to 300 K in a few ps. VASP, in r²SCAN+rVV10 without spin, then relaxed each glass's atoms and volume at 0 K. Springs kept the hot anions from pairing. So fast a quench leaves more disorder than a real glass has, and the composition may really crystallise or unmix.", "cell": "Number 4 of 6. One cell's values scatter about the glass's.", "atoms_in_the_cell": {"Hf": 29, "N": 30, "O": 29, "Sc": 8, "Si": 2}, "structure": {"method": "A learned potential's quench, last relaxed in r²SCAN+rVV10 by our DFT code.", "cubic_cell_side_angstrom": 10.774, "positions_angstrom": {"Hf": [[10.54, 8.76, 10.6], [7.33, 9.93, 4.96], [1.08, 3.59, 8.06], [7.69, 10.72, 10.46], [4.1, 6.5, 1.74], [6.96, 3.96, 1.36], [7.33, 5.28, 6.82], [2.21, 0.86, 9.57], [9.88, 1.0, 8.43], [1.95, 6.42, 10.1], [4.63, 1.44, 1.42], [4.34, 9.0, 10.44], [10.25, 9.49, 6.53], [2.38, 8.62, 7.72], [5.06, 10.55, 7.64], [0.97, 5.22, 2.0], [9.09, 7.47, 2.21], [4.42, 2.71, 6.87], [8.74, 2.16, 5.8], [6.04, 9.32, 2.23], [4.46, 5.89, 8.22], [9.26, 4.84, 4.15], [10.17, 2.01, 0.7], [10.7, 6.47, 7.27], [9.67, 5.39, 10.55], [4.77, 7.97, 5.33], [6.79, 6.65, 10.32], [5.5, 4.82, 4.19], [6.88, 2.99, 9.19]], "N": [[3.31, 9.94, 6.29], [2.69, 5.13, 0.95], [0.91, 10.52, 7.59], [0.44, 2.07, 9.6], [3.11, 1.93, 0.16], [5.73, 2.87, 0.14], [0.32, 6.67, 0.62], [3.48, 10.08, 8.9], [6.7, 6.67, 8.27], [2.65, 1.89, 7.59], [5.65, 7.74, 0.98], [10.69, 8.83, 2.08], [7.94, 8.85, 3.24], [8.38, 1.7, 9.73], [6.19, 9.1, 6.56], [5.38, 9.58, 4.09], [7.97, 0.95, 4.13], [2.84, 4.69, 8.79], [8.64, 7.51, 0.14], [0.42, 1.16, 2.26], [4.2, 10.21, 1.28], [6.22, 9.62, 9.42], [3.96, 6.58, 3.82], [4.08, 4.05, 5.35], [10.64, 5.09, 8.84], [7.67, 4.74, 10.37], [6.73, 0.39, 1.57], [10.42, 4.02, 1.14], [8.75, 0.19, 6.63], [0.78, 7.79, 8.83]], "O": [[9.16, 7.9, 7.05], [10.55, 6.4, 3.51], [8.33, 2.5, 1.9], [10.38, 9.74, 4.61], [9.37, 10.68, 0.78], [9.22, 9.81, 9.16], [8.19, 5.53, 2.55], [5.61, 1.65, 8.29], [5.0, 1.15, 5.84], [1.83, 1.07, 5.16], [3.51, 7.0, 6.64], [2.42, 9.49, 3.51], [0.97, 7.9, 6.06], [5.63, 4.24, 7.73], [7.91, 3.33, 7.29], [1.26, 10.17, 10.68], [3.19, 1.45, 2.93], [2.88, 7.79, 0.67], [1.12, 5.0, 6.48], [9.99, 3.04, 4.42], [5.45, 5.01, 2.16], [9.19, 5.59, 6.03], [7.39, 4.12, 4.85], [10.4, 2.4, 7.02], [4.96, 5.63, 10.21], [3.52, 7.5, 9.07], [5.98, 2.57, 2.91], [6.11, 6.32, 5.49], [1.63, 4.31, 3.7]], "Sc": [[9.68, 10.5, 2.81], [2.01, 10.49, 1.81], [0.88, 8.36, 3.89], [1.34, 2.3, 3.68], [3.72, 0.1, 4.4], [2.59, 5.38, 5.13], [7.51, 8.62, 8.05], [3.77, 3.86, 10.52]], "Si": [[2.14, 0.51, 6.65], [7.27, 1.53, 2.73]]}}, "density": {"method": "The volume that VASP's r²SCAN+rVV10 gave after the learned potential's quench.", "known_error": "It was 4% from the measured density (root mean square) in 45 oxide glasses and dense films.", "g_per_cm3": 8.6}, "thermal_conductivity": {"method": "Calculated by the harmonic theory of Allen and Feldman, in r²SCAN+rVV10 without spin, by our plane-wave PAW DFT code. That relaxed the cell's atoms again at its volume, to 0.003 eV/Å, and found its force constants by perturbation theory, at 500 eV and Γ. They were interpolated to 4×4×4 wavevectors, with the long-ranged forces of the Born charges. A mode's diffusivity sums its couplings to the others by the heat flux, and we gave that sum's delta function a Gaussian's standard deviation of 1.2 meV, which is four spacings of the lower half of the modes. The modes have Bose–Einstein statistics, and the structure is frozen at every temperature. Anharmonicity, the long free paths of sound waves, any electrons' heat and a film's interfaces are left out.", "known_error": "It usually reads low, and it failed its check on films. For about 55 bulk oxide glasses at room temperature, it gave a median 0.8 of the measured value, and 0.65 to 1.1 for eight in ten. About a quarter of those were measured as diffusivities, which we multiplied by our own heat capacities. For 19 oxide and nitride films the median was 0.8 too, but that range was 0.5 to 1.6, and it predicted the changes between one laboratory's films no better than assuming none. In–Zn and In–Ga–Zn oxides read 0.45 to 0.75, and no oxide of Hf or Zr could be checked. Other temperatures are nearly unchecked, and the cold values can be much lower still, as Si₃N₄'s was at 100 K.", "cautions": ["Some of these results are doubtful; see the notes after them."], "at_300_k_w_per_m_k": 0.758, "along_x_y_and_z_at_300_k_w_per_m_k": [0.69, 0.797, 0.786], "by_temperature_w_per_m_k": {"100 K": 0.377, "150 K": 0.514, "200 K": 0.621, "250 K": 0.7, "300 K": 0.758, "400 K": 0.831, "500 K": 0.872, "600 K": 0.896}, "notes_on_the_results": {"cautions": ["In this cell, some interpolated modes away from Γ are imaginary, and are left out."]}}, "dielectric_response": {"method": "Perturbation theory in r²SCAN+rVV10 by our DFT code, on a shifted 2×2×2 mesh, with the ions' part from the harmonic modes at Γ. One soft mode can dominate that part in a cell.", "known_error": "These weren't themselves checked against measurements. In 356 oxide cells both constants were a median 2% above those of a method in VASP, whose static constant erred by about 25% against measured oxides. That one was 1.6 to 1.8 times too high for five of nine films with much La or Zr, and only 0.4 to 0.6 of the four highest measured constants, those of Nb₂O₅, SrTa₂O₆, LaLuO₃ and a bismuth borate.", "electronic_dielectric_constant": 5.83, "static_dielectric_constant": 26.8, "mean_born_charges_e": {"Hf": 4.8, "N": -3.27, "O": -2.69, "Sc": 3.76, "Si": 3.42}}, "notes_on_the_results": {"remarks": ["1 of the 6 melts showed Bragg peaks at first, and ended amorphous only when cooled again, faster."]}, "run_times": ["r²SCAN+rVV10 relaxation, perturbation theory with a field and Allen–Feldman sums in our DFT code (98 atoms): 839 s on 16 vCPUs (AMD EPYC)."]}